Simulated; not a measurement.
{"material": "amorphous Hf₅₆Zr₁₉Ta₁₆Al₉ oxide", "family": "amorphous high-κ oxides", "design": {"base": "Hf", "second": "Ta", "second_percent": 16, "third": "Zr", "third_percent": 19, "fourth": "Al", "fourth_percent": 9, "nitrogen": 0}, "nominal_atomic_percent": {"Al": 2.97, "Hf": 18.45, "O": 67.05, "Ta": 5.27, "Zr": 6.26}, "method": "One cell of this glass, which learned potentials quenched from the melt and DFT then relaxed. One cell's values scatter about the glass's. Springs kept the hot anions from pairing. So fast a quench leaves more disorder than a real glass has, and the composition may really crystallise or unmix. VASP then calculated the cells in r²SCAN+rVV10 at one k-point, without spin. A cell counts as relaxed if no force is over 0.15 eV/Å. A learned potential proposes how the ions follow a strain or a field, and directions in which it slides are pinned. That can leave one cell's modulus a fifth too high. The moduli are Voigt's averages, an upper bound. Neighbours are counted within 1.32 times the cation's usual distance to its three nearest anions, and their means are over the cations. The mean bond length averages each kind of bond's median. The formation energy is from the elements' crystals and molecules, whose runs had their own cutoff and k-meshes, with no correction. The electrons' responses are plain r²SCAN's. The spectrum is of independent electrons on a finer mesh, with the empty bands raised by HSE06's shift. Tauc's line is fitted where α is 30,000 to 200,000 per cm, and no gap is given where it ends well below the cells' lowest transitions. The index is at 633 nm, from ε∞ in a finite field, with that spectrum's dispersion.", "check_against_measurements": {"summary": "Against measurements on dense films and bulk glasses of oxides and oxynitrides, this method's mean error, and its root-mean-square error in a change, were: density 1% low and 5% (45 cases); Young's modulus 18% low and 21% (29 cases); index 1% high and 3% (34 cases); dielectric constant κ 3% low and 37% (76 cases); Tauc gap 13% low and 23% (31 cases, and 1 with no value). Over amorphous materials of all sorts, they were 1% high and 2% for 50 bond lengths, and 1% high and 13% for 53 coordination numbers. No formation energy or thermal conductivity was compared.", "properties": {"density": {"bar": "met", "least_change_taken_as_resolved": "12%"}, "Young's modulus": {"bar": "missed, with an error in a change of 21% (23% among films), against a bar of 11% and 64% for predicting no change", "least_change_taken_as_resolved": "26%"}, "refractive index": {"bar": "missed, with an error in a change of 4.1% among films, against a bar of 3.5% and 19% for predicting no change", "least_change_taken_as_resolved": "7%"}, "dielectric constant κ": {"bar": "missed, with an error in a change of 37% (45% among films), against a bar of 15% and 90% for predicting no change", "least_change_taken_as_resolved": "57%"}, "Tauc gap": {"bar": "missed, with an error in a change of 23%, against a bar of 9% and 39% for predicting no change", "least_change_taken_as_resolved": "26%"}, "mean bond length": {"bar": "missed, with an error in a change of 2.7% among films, against a bar of 2% and 22% for predicting no change", "least_change_taken_as_resolved": "4%"}, "mean coordination number": {"bar": "missed, with an error in a change of 13% (15% among films), against a bar of 10% and 69% for predicting no change", "least_change_taken_as_resolved": "17%"}}}, "atoms_in_the_cell": {"Al": 3, "Hf": 18, "O": 65, "Ta": 5, "Zr": 6}, "density_g_per_cm3": 7.898, "youngs_modulus_gpa": 124.229, "mean_coordination": 6.094, "mean_bond_length_angstrom": 2.067, "formation_energy_ev_per_atom": -3.543, "static_dielectric_constant": 19.834, "refractive_index": 2.074, "tauc_gap_ev": 5.011, "bulk_modulus_gpa": 81.006, "shear_modulus_gpa": 49.915, "electronic_dielectric_constant": 4.167, "hse06_gap_between_levels_at_gamma_ev": 4.852, "failures": [], "structure_from_the_learned_potential": {"cubic_cell_side_angstrom": 10.698, "positions_angstrom": {"Al": [[1.489, 1.862, 2.726], [6.616, 2.654, 10.441], [1.522, 6.603, 5.76]], "Hf": [[0.128, 9.738, 10.021], [0.46, 9.807, 6.85], [9.909, 1.943, 5.336], [2.826, 7.137, 2.385], [3.33, 0.729, 10.187], [8.54, 0.691, 1.828], [4.577, 1.17, 2.343], [5.75, 8.277, 4.637], [1.015, 4.78, 3.467], [5.365, 9.343, 7.618], [3.457, 3.803, 0.986], [5.272, 2.62, 7.168], [8.281, 0.702, 8.385], [2.682, 5.015, 8.538], [1.981, 1.954, 7.503], [8.638, 4.347, 8.033], [0.07, 2.413, 10.475], [8.432, 8.052, 1.745]], "O": [[4.356, 5.045, 10.128], [6.622, 1.135, 2.574], [9.884, 5.62, 8.911], [9.395, 2.642, 8.909], [0.027, 1.555, 1.667], [1.502, 8.669, 2.989], [6.75, 3.976, 7.357], [6.568, 7.43, 0.384], [1.097, 6.093, 1.851], [5.843, 2.881, 5.085], [6.408, 4.774, 1.537], [2.049, 9.687, 0.012], [3.968, 5.461, 2.169], [5.479, 6.081, 4.868], [9.737, 9.879, 8.251], [6.61, 1.85, 8.892], [4.184, 9.168, 5.764], [6.739, 6.242, 8.77], [2.362, 6.249, 4.223], [6.216, 7.852, 6.579], [5.352, 0.578, 6.531], [9.263, 3.696, 6.101], [0.742, 2.65, 4.25], [1.463, 3.792, 7.6], [6.984, 9.927, 8.496], [8.734, 6.115, 1.093], [9.796, 4.463, 3.057], [9.617, 9.661, 2.435], [4.378, 7.552, 8.504], [0.151, 1.218, 6.957], [4.37, 3.074, 2.813], [3.898, 9.916, 8.943], [7.983, 2.519, 0.973], [10.502, 10.418, 4.938], [2.296, 6.43, 7.247], [4.327, 4.515, 7.4], [3.788, 7.825, 0.564], [6.807, 7.842, 2.894], [9.425, 7.342, 3.63], [8.031, 5.944, 6.506], [2.706, 0.802, 3.645], [4.664, 10.499, 0.838], [1.918, 3.551, 2.282], [1.302, 8.827, 8.495], [7.182, 9.655, 4.841], [8.157, 1.177, 6.437], [8.73, 1.403, 3.783], [1.872, 3.798, 10.283], [10.078, 8.097, 0.186], [3.413, 2.14, 6.028], [7.571, 4.531, 3.607], [0.232, 5.492, 5.278], [1.345, 1.114, 9.408], [7.354, 4.25, 10.037], [4.335, 8.317, 3.073], [9.436, 0.533, 10.447], [2.271, 10.623, 6.619], [10.032, 4.133, 0.546], [3.734, 2.001, 8.614], [5.032, 0.051, 3.984], [4.976, 2.406, 0.377], [2.741, 1.602, 1.227], [1.882, 6.566, 9.865], [0.599, 8.13, 5.658], [7.44, 9.747, 1.158]], "Ta": [[2.914, 8.209, 9.507], [8.393, 4.339, 1.709], [6.107, 5.726, 10.416], [10.63, 8.844, 3.866], [3.629, 0.335, 5.317]], "Zr": [[10.68, 6.056, 10.654], [8.958, 5.435, 4.902], [5.539, 4.489, 3.598], [5.906, 5.868, 6.969], [5.485, 8.764, 1.427], [6.886, 0.896, 4.725]]}}, "structure_relaxed_by_dft": {"cubic_cell_side_angstrom": 10.675, "positions_angstrom": {"Al": [[1.485, 1.85, 2.714], [6.594, 2.655, 10.418], [1.529, 6.593, 5.758]], "Hf": [[0.132, 9.732, 9.997], [0.435, 9.777, 6.834], [9.876, 1.941, 5.336], [2.821, 7.133, 2.383], [3.326, 0.716, 10.161], [8.518, 0.686, 1.824], [4.555, 1.152, 2.344], [5.747, 8.278, 4.624], [1.033, 4.752, 3.484], [5.37, 9.321, 7.618], [3.446, 3.789, 0.975], [5.261, 2.619, 7.149], [8.28, 0.722, 8.38], [2.675, 4.994, 8.515], [1.966, 1.938, 7.485], [8.593, 4.379, 8.022], [0.053, 2.412, 10.446], [8.425, 8.035, 1.724]], "O": [[4.333, 5.025, 10.096], [6.597, 1.114, 2.56], [9.877, 5.616, 8.902], [9.361, 2.656, 8.887], [0.023, 1.54, 1.657], [1.502, 8.656, 2.97], [6.724, 3.982, 7.301], [6.591, 7.419, 0.379], [1.107, 6.066, 1.855], [5.824, 2.823, 5.066], [6.387, 4.762, 1.509], [2.059, 9.625, 0.017], [3.966, 5.445, 2.172], [5.466, 6.074, 4.86], [9.698, 9.857, 8.245], [6.593, 1.875, 8.858], [4.173, 9.135, 5.773], [6.772, 6.203, 8.743], [2.379, 6.233, 4.226], [6.225, 7.851, 6.564], [5.328, 0.568, 6.525], [9.23, 3.697, 6.095], [0.75, 2.643, 4.251], [1.456, 3.783, 7.566], [6.955, 9.94, 8.528], [8.712, 6.096, 1.099], [9.787, 4.451, 3.063], [9.595, 9.653, 2.424], [4.43, 7.521, 8.52], [0.127, 1.212, 6.968], [4.358, 3.061, 2.8], [3.865, 9.891, 8.893], [7.957, 2.514, 0.969], [10.448, 10.408, 4.932], [2.316, 6.454, 7.251], [4.307, 4.502, 7.374], [3.8, 7.781, 0.556], [6.794, 7.826, 2.883], [9.41, 7.323, 3.609], [8.026, 5.955, 6.497], [2.704, 0.802, 3.64], [4.652, 10.473, 0.825], [1.905, 3.535, 2.258], [1.293, 8.819, 8.472], [7.195, 9.635, 4.836], [8.136, 1.183, 6.425], [8.709, 1.431, 3.766], [1.859, 3.776, 10.246], [10.065, 8.085, 0.197], [3.394, 2.137, 6.016], [7.546, 4.521, 3.586], [0.239, 5.486, 5.286], [1.326, 1.08, 9.399], [7.341, 4.244, 10.008], [4.326, 8.299, 3.067], [9.397, 0.545, 10.421], [2.243, 10.6, 6.59], [10.02, 4.122, 0.56], [3.713, 1.999, 8.6], [5.026, 0.012, 3.974], [4.956, 2.395, 0.374], [2.729, 1.584, 1.226], [1.877, 6.54, 9.846], [0.607, 8.115, 5.635], [7.425, 9.726, 1.144]], "Ta": [[2.908, 8.173, 9.474], [8.386, 4.322, 1.714], [6.087, 5.724, 10.388], [10.602, 8.832, 3.857], [3.632, 0.324, 5.317]], "Zr": [[10.663, 6.044, 10.649], [8.94, 5.429, 4.895], [5.508, 4.506, 3.554], [5.882, 5.879, 6.953], [5.485, 8.746, 1.421], [6.876, 0.906, 4.712]]}}, "run_times": ["melt and quench on the learned potential PET-MAD-S 1.6 (with VASP's single points, to correct its pressure), 6 runs (97 to 101 atoms): 5,547 to 7,593 s each on 4 vCPUs (AMD EPYC).", "r²SCAN+rVV10 relaxation in VASP, 6 runs (97 to 101 atoms): 370 to 2,360 s each on 16 vCPUs (AMD EPYC).", "r²SCAN response to a field in VASP, 4 runs (97 atoms): 1,478 to 2,136 s each on 16 vCPUs (AMD EPYC).", "r²SCAN+rVV10 force constants in VASP, 4 runs (97 atoms): 531 to 722 s each on 16 vCPUs (AMD EPYC, Intel Xeon).", "r²SCAN+rVV10 elastic constants in VASP, 6 runs (97 to 101 atoms): 627 to 1,049 s each on 16 vCPUs (AMD EPYC).", "HSE06 levels in VASP, 4 runs (97 atoms): 198 to 261 s each on 16 vCPUs (AMD EPYC, Intel Xeon).", "r²SCAN optical spectrum in VASP, 4 runs (97 atoms): 530 to 1,289 s each on 16 vCPUs (AMD EPYC)."]}